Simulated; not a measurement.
{"series": "Guests put into the same voids of amorphous Ru₇₂B₂₈, in which only the guest changes", "guest": "W", "host": "amorphous Ru₇₂B₂₈", "what": "One extra W atom, put in turn into each cell's roomiest void and the roomiest that lies 4.5 Å or more from that, and the lowest way that was found out of the place in which it comes to rest. That can be the site of a host atom, which it has pushed away. These are single hops, often uphill or with neighbours moving too, and not a path across the film.", "method": "Plane-wave PAW DFT in our DFT code, in neutral cells at the host's own lattice, with a Gaussian smearing of 0.1 eV and no vibrational terms. r²SCAN relaxed the atoms to about 0.025 eV/Å, and ran climbing-image elastic bands to 0.06, at the one k-point (¼, ¼, ¼) and without the program's default test that a top has only one unstable direction. Its energies are single points with a search for lower electronic states, on a shifted 2×2×2 mesh, with a smooth cutoff centred on 510 eV, and are extrapolated to no smearing. PBEsol and RPBE have the same structures, scaled to the host's volume in that functional, with no relaxation or search of their own, so a very low barrier can come out negative. They start from r²SCAN's state, or for a foreign guest from V to Ni afresh, with a moment on it.", "search": "The learned potential PET-MAD-S 1.6 let the guest fall, up to six times, to any lower state that it found within 2 Å or behind a barrier under 0.3 eV. It then pulled it in up to 16 directions until it rested in a well 2 Å or more away, and relaxed up to six of those paths. r²SCAN ran up to four of the lowest. From r²SCAN's start, another learned potential then made bands to up to 32 points around the guest, and r²SCAN ran up to three of the lowest. Where r²SCAN met a lower start, both searches proposed again from there, for up to six rounds in all. r²SCAN's lowest band from the last start that moves the guest 1.8 Å or more is given, with any that ends in a well preferred.", "definitions": "The solution energy is the cell's with the guest, less the host's and that of an atom of the guest's element. Where the host relaxed to a lower state once the guest was taken out, that state is the reference (host_settled_by_eV). The barrier is the path's top over its start, and the top over the element is the sum of those two. Any settling of the glass along the path counts in its top and end. An element's reference is its crystal, relaxed in each functional: body-centred cubic W. A rate is (kT/h) exp(−barrier/kT), with that prefactor assumed, for a guest that is already at the start. It ignores the hop back, and so is no rate of diffusion. Neighbours lie within 0.45 Å of the sum of the two covalent radii. Charges and volumes are Bader's, and are null where the program warned of unstable basins at or beside the guest, and for Be, whose charges proved erratic. Moments are Hirshfeld's, and in a host that is otherwise no magnet a small one on the cell alone may be an artefact. atoms_near lists those within 3.6 Å of the guest, by their x, y and z from it in Å. band is at the one k-point, and gives each image's distance of the guest from its start in Å, and its energy in eV. Of the other bands, an unfinished one was usually stopped as too high, so its top is no saddle, and one to no well ends under 0.05 eV below its top. band's_warnings are the program's own codes. estimated_change_at_a_relaxed_volume_eV comes from the pressures and the bulk modulus, and isn't included in any value.", "lab_check": "This missed its check. In 16 scored cases in Pd–Cu–Si and Fe–Ni–B glasses, the main method's mean barrier was on average 58% from the measured activation energy of diffusion (as tabulated by Faupel et al., Rev. Mod. Phys., 2003), and too low in all, where our mark was 25%. So these single hops' barriers and rates shouldn't be taken for those of long-range diffusion. Changes between guests in one glass were off by a mean of 0.84 eV, or 95% of their measured size, and 29 of the 45 over 0.3 eV had the right sign. No solution energy was checked.", "known_errors": "Sites differ, so in nitrides and carbides a case's mean solution energy has a standard error of about 0.24 eV (34% of its typical size), and its mean barrier one of 0.23 eV (18%). In other hosts those are 0.16 eV (26%) and 0.18 eV (16%). A missed path leaves a barrier too high, and a missed site leaves a solution energy too high and usually its barrier too low. A settling of the glass that no run exposed counts as binding, and leaves a solution energy too low. The later rounds of the search lowered the first round's top by over 0.1 eV in 161 of 791 voids. In 5% of hops the motion across the top is chiefly the host's, so the barrier of the guest's own step may differ. In 15 cases, a search twice as hard from another seed moved 90 solution energies by a mean of 0.24 eV (31% of their mean size): 22 down and 14 up by over 0.1 eV, and at worst by 2.0. It moved 88 barriers by a mean of 0.29 eV (22% of their mean size): 22 down and 24 up by over 0.1 eV, and at worst by 2.5. It moved those 15 cases' mean barriers by a mean of 0.16 eV (12% of their mean size). Going from the one k-point to the mesh moved 1309 barriers of voids and vacancies by a mean of 0.05 eV (5% of their mean size), and a 3×3×3 mesh then moved 16 voids' barriers by a mean of 0.02 eV (1% of their mean size). VASP's r²SCAN, on the same structures, differed from 23 barriers by a mean of 0.005 eV (0.5% of their mean size). The test of a top's order left 13 voids' barriers unchanged, 12 of them in metallic glasses. Three more, in trial cells of nitrides, gave no comparison, as the repeat found a lower start. No larger cell was tried.", "the_host": {"cells": "3 periodic cells with no surface, chosen from four or five for a low energy and no strong Bragg peak, though so small a cell can be partly ordered or demixed. Learned potentials quenched them from the melt (NEP89, under 1 GPa, at about 10, 40 and 600 K/ps). The learned PET-MAD-S 1.6 annealed each briefly and kept whichever of 270 or more local disturbances, swaps of unlike atoms among them, lowered it, and r²SCAN relaxed it to about zero stress. Such a glass can still settle further, and a deposited film can be more porous, less pure or crystalline.", "atoms_in_a_cell": {"B": 30, "Ru": 78}, "in_r²SCAN_without_spin": {"density_g_cm3": 10.73, "one_cell's_rough_bulk_modulus_GPa": 310, "states_at_the_Fermi_level_per_eV_and_atom": 0.76, "mean_Bader_charges_e": {"B": -0.12, "Ru": 0.05}}}, "over_the_voids": {"solution_energy_eV": {"count": 6, "mean": {"PBEsol": 0.76, "RPBE": 0.72}, "r²SCAN's_range": [0.32, 1.1], "r²SCAN's_standard_error": 0.15, "methods'_agreement_beyond_0.05_eV": {"on_each_member's_sign": {"agree": 6, "disagree": 0}, "on_each_pair's_order": {"agree": 10, "disagree": 2, "too_close_to_tell": 3}}}, "barrier_eV": {"count": 6, "mean": {"r²SCAN": 1.89, "PBEsol": 1.97, "RPBE": 1.8}, "r²SCAN's_range": [1.08], "r²SCAN's_standard_error": 0.17, "methods'_agreement_beyond_0.05_eV": {"on_each_member's_sign": {"agree": 6, "disagree": 0}, "on_each_pair's_order": {"agree": 14, "disagree": 0, "too_close_to_tell": 1}}}, "top_over_the_element_eV": {"count": 6, "mean": {"r²SCAN": 2.68, "PBEsol": 2.73, "RPBE": 2.51}, "r²SCAN's_range": [1.46], "r²SCAN's_standard_error": 0.28, "methods'_agreement_beyond_0.05_eV": {"on_each_member's_sign": {"agree": 6, "disagree": 0}, "on_each_pair's_order": {"agree": 14, "disagree": 0, "too_close_to_tell": 1}}}}, "voids": [{"cell": 1, "took_the_site_of_a_host_atom": "Ru", "solution_energy_eV": {"r²SCAN": 1.1, "PBEsol": 0.91, "RPBE": 1.0}, "barrier_eV": {"r²SCAN": 1.81, "PBEsol": 1.89, "RPBE": 1.72}, "top_over_the_element_eV": {"r²SCAN": 2.91, "PBEsol": 2.8, "RPBE": 2.72}, "end_over_start_eV": {"r²SCAN": 1.41, "PBEsol": 1.56, "RPBE": 1.41}, "log10_of_the_hop's_rate_per_s": {"100 °C": {"r²SCAN": -11.5, "PBEsol": -12.6, "RPBE": -10.4, "spread": 2.2}, "400 °C": {"r²SCAN": -0.4, "PBEsol": -1.0, "RPBE": 0.3, "spread": 1.3}}, "in_r²SCAN": {"start's_distance_from_the_void_Å": 1.6, "at_the_start": {"neighbours": {"B": {"count": 3, "shortest_Å": 2.31, "mean_Å": 2.37}, "Ru": {"count": 11, "shortest_Å": 2.53, "mean_Å": 2.84}}, "charge_e": 1.12, "volume_Å³": 12.8, "moment_μB": 0.0}, "host_atoms_displaced_over_1_Å_at_the_start": {"B": 3, "Ru": 4}, "rise_in_the_cell's_pressure_on_insertion_GPa": 3.79, "estimated_change_at_a_relaxed_volume_eV": {"solution_energy": -0.18, "barrier": -0.06}, "at_the_top": {"neighbours": {"B": {"count": 3, "shortest_Å": 2.37, "mean_Å": 2.47}, "Ru": {"count": 9, "shortest_Å": 2.46, "mean_Å": 2.78}}, "charge_e": 1.05, "volume_Å³": 13.6, "moment_μB": 0.0}, "moving_most_across_the_top": "B, 3.3 Å from the guest", "at_the_end": {"neighbours": {"B": {"count": 4, "shortest_Å": 2.25, "mean_Å": 2.5}, "Ru": {"count": 10, "shortest_Å": 2.45, "mean_Å": 2.72}}, "charge_e": 1.14, "volume_Å³": 12.3, "moment_μB": 0.0}, "jump_Å": 2.18, "neighbours_left_behind": 7, "other_atoms_that_moved_over_1_Å": ["B 2.6", "B 2.3", "B 1.8", "Ru 1.4", "Ru 1.3", "Ru 1.0"], "band": [[0.0, 0.0], [0.1, 0.4], [0.5, 1.03], [0.9, 1.92], [1.1, 1.32], [1.5, 1.5], [1.6, 1.53], [1.7, 1.67], [2.0, 1.51], [2.2, 1.59], [2.2, 1.41]], "band's_warnings": ["neb_end_point"], "other_bands'_tops_eV": ["2.08 (unfinished)", "2.17 (unfinished)", "3.13 (unfinished)", "4.11 (unfinished)"], "moved_with_spin": false, "rise_in_the_cell's_pressure_from_start_to_top_GPa": 0.56}}, {"cell": 1, "end_over_start_eV": {"PBEsol": 0.47, "RPBE": 0.38}, "log10_of_the_hop's_rate_per_s": {"100 °C": {"r²SCAN": -16.1, "PBEsol": -18.5, "RPBE": -15.0, "spread": 3.5}, "400 °C": {"r²SCAN": -2.9, "PBEsol": -4.3, "RPBE": -2.3, "spread": 2.0}}, "in_r²SCAN": {"start's_distance_from_the_void_Å": 0.9, "at_the_start": {"neighbours": {"B": {"count": 2, "shortest_Å": 2.4, "mean_Å": 2.45}, "Ru": {"count": 10, "shortest_Å": 2.42, "mean_Å": 2.67}}, "charge_e": 0.98, "volume_Å³": 12.3, "moment_μB": 0.0, "atoms_near": "B -2.25 -0.38 0.74; Ru -1.07 1.65 1.40; Ru 2.35 0.70 -0.43; B 1.28 1.61 1.41; Ru 0.45 -0.07 -2.51; Ru -1.77 1.10 -1.48; Ru -0.76 -2.05 1.34; Ru 0.80 -2.29 -0.87; Ru 1.83 -1.12 1.49; Ru 0.50 2.61 -0.68; Ru -2.20 -1.62 -1.01; Ru 0.11 -0.39 3.23; B -1.60 2.99 -0.76; B -0.55 -2.03 -2.85"}, "host_atoms_displaced_over_1_Å_at_the_start": {"B": 1, "Ru": 1}, "rise_in_the_cell's_pressure_on_insertion_GPa": 4.18, "estimated_change_at_a_relaxed_volume_eV": {"solution_energy": -0.21, "barrier": -0.18}, "at_the_top": {"neighbours": {"B": {"count": 2, "shortest_Å": 2.31, "mean_Å": 2.51}, "Ru": {"count": 9, "shortest_Å": 2.39, "mean_Å": 2.62}}, "charge_e": 0.98, "volume_Å³": 12.9, "moment_μB": 0.0}, "moving_most_across_the_top": "the guest", "at_the_end": {"neighbours": {"B": {"count": 1, "shortest_Å": 2.68, "mean_Å": 2.68}, "Ru": {"count": 10, "shortest_Å": 2.39, "mean_Å": 2.64}}, "charge_e": 0.96, "volume_Å³": 12.7, "moment_μB": 0.0}, "jump_Å": 2.57, "neighbours_left_behind": 6, "other_atoms_that_moved_over_1_Å": ["B 2.3", "Ru 1.1"], "band": [[0.0, 0.0], [0.3, 0.4], [0.6, 0.76], [1.0, 1.14], [1.1, 1.47], [1.8, 1.88], [2.2, 2.07], [2.5, 1.93], [2.6, 1.05], [2.6, 0.49], [2.6, 0.48]], "other_bands'_tops_eV": ["1.85 (to no well)", "2.27 (unfinished)", "2.46 (unfinished)", "2.64 (unfinished)", "3.01 (unfinished)"], "moved_with_spin": false, "rise_in_the_cell's_pressure_from_start_to_top_GPa": 1.47}}, {"cell": 2, "took_the_site_of_a_host_atom": "Ru", "end_over_start_eV": {"PBEsol": -0.18, "RPBE": -0.22}, "log10_of_the_hop's_rate_per_s": {"100 °C": {"r²SCAN": -15.7, "PBEsol": -18.5, "RPBE": -14.3, "spread": 4.2}, "400 °C": {"r²SCAN": -2.7, "PBEsol": -4.3, "RPBE": -1.9, "spread": 2.4}}, "in_r²SCAN": {"start's_distance_from_the_void_Å": 1.8, "at_the_start": {"neighbours": {"B": {"count": 2, "shortest_Å": 2.15, "mean_Å": 2.42}, "Ru": {"count": 12, "shortest_Å": 2.53, "mean_Å": 2.85}}, "charge_e": 0.97, "volume_Å³": 13.4, "moment_μB": 0.0}, "host_atoms_displaced_over_1_Å_at_the_start": {"B": 1, "Ru": 3}, "rise_in_the_cell's_pressure_on_insertion_GPa": 4.49, "estimated_change_at_a_relaxed_volume_eV": {"solution_energy": -0.25, "barrier": -0.14}, "at_the_top": {"neighbours": {"B": {"count": 1, "shortest_Å": 2.41, "mean_Å": 2.41}, "Ru": {"count": 12, "shortest_Å": 2.42, "mean_Å": 2.86}}, "charge_e": 1.03, "volume_Å³": 13.7, "moment_μB": 0.0}, "moving_most_across_the_top": "the guest", "at_the_end": {"neighbours": {"B": {"count": 2, "shortest_Å": 2.26, "mean_Å": 2.51}, "Ru": {"count": 11, "shortest_Å": 2.49, "mean_Å": 2.73}}, "charge_e": 0.99, "volume_Å³": 12.6, "moment_μB": 0.0}, "jump_Å": 4.52, "neighbours_left_behind": 12, "other_atoms_that_moved_over_1_Å": ["Ru 2.6", "Ru 2.6", "Ru 2.5"], "band": [[0.0, 0.0], [0.7, 1.39], [1.1, 0.76], [1.3, 1.13], [1.3, 1.47], [1.9, 1.15], [2.4, 1.45], [2.7, 1.52], [3.5, 2.1], [4.5, 0.48], [4.5, -0.3]], "other_bands'_tops_eV": ["3.35", "3.38 (unfinished)", "3.65 (unfinished)", "5.15 (unfinished)", "5.95 (unfinished)"], "moved_with_spin": false, "rise_in_the_cell's_pressure_from_start_to_top_GPa": 1.14}}, {"cell": 2, "took_the_site_of_a_host_atom": "Ru", "barrier_eV": {"PBEsol": 2.47, "RPBE": 2.25}, "end_over_start_eV": {"PBEsol": 2.29, "RPBE": 1.98}, "log10_of_the_hop's_rate_per_s": {"100 °C": {"r²SCAN": -16.8, "PBEsol": -20.4, "RPBE": -17.4, "spread": 3.6}, "400 °C": {"r²SCAN": -3.3, "PBEsol": -5.3, "RPBE": -3.7, "spread": 2.0}}, "in_r²SCAN": {"start's_distance_from_the_void_Å": 2.3, "at_the_start": {"neighbours": {"B": {"count": 1, "shortest_Å": 2.49, "mean_Å": 2.49}, "Ru": {"count": 11, "shortest_Å": 2.54, "mean_Å": 2.75}}, "charge_e": 0.95, "volume_Å³": 13.8, "moment_μB": 0.0}, "host_atoms_displaced_over_1_Å_at_the_start": {"B": 1, "Ru": 2}, "rise_in_the_cell's_pressure_on_insertion_GPa": 4.08, "estimated_change_at_a_relaxed_volume_eV": {"solution_energy": -0.2, "barrier": -0.16}, "at_the_top": {"neighbours": {"B": {"count": 1, "shortest_Å": 2.39, "mean_Å": 2.39}, "Ru": {"count": 11, "shortest_Å": 2.38, "mean_Å": 2.81}}, "charge_e": 0.92, "volume_Å³": 13.6, "moment_μB": 0.0}, "moving_most_across_the_top": "the guest", "at_the_end": {"neighbours": {"B": {"count": 1, "shortest_Å": 2.67, "mean_Å": 2.67}, "Ru": {"count": 12, "shortest_Å": 2.37, "mean_Å": 2.79}}, "charge_e": 0.99, "volume_Å³": 13.3, "moment_μB": 0.0}, "jump_Å": 2.73, "neighbours_left_behind": 6, "other_atoms_that_moved_over_1_Å": ["B 1.4", "B 1.1", "Ru 1.1"], "band": [[0.0, 0.0], [0.1, 0.19], [0.3, 0.64], [0.5, 0.58], [0.8, 0.79], [1.8, 2.37], [2.7, 1.86]], "other_bands'_tops_eV": ["3.49", "2.80 (unfinished)", "3.09 (unfinished)"], "moved_with_spin": false, "rise_in_the_cell's_pressure_from_start_to_top_GPa": 1.31}}, {"cell": 3, "took_the_site_of_a_host_atom": "Ru", "solution_energy_eV": {"r²SCAN": 0.38, "PBEsol": 0.44, "RPBE": 0.34}, "barrier_eV": {"r²SCAN": 1.08, "PBEsol": 0.83, "RPBE": 0.93}, "top_over_the_element_eV": {"r²SCAN": 1.46, "PBEsol": 1.26, "RPBE": 1.26}, "end_over_start_eV": {"PBEsol": -0.7, "RPBE": -0.46}, "log10_of_the_hop's_rate_per_s": {"100 °C": {"r²SCAN": -1.7, "PBEsol": 1.7, "RPBE": 0.4, "spread": 3.4}, "400 °C": {"r²SCAN": 5.0, "PBEsol": 7.0, "RPBE": 6.2, "spread": 2.0}}, "in_r²SCAN": {"start's_distance_from_the_void_Å": 1.7, "at_the_start": {"neighbours": {"B": {"count": 3, "shortest_Å": 2.32, "mean_Å": 2.38}, "Ru": {"count": 9, "shortest_Å": 2.43, "mean_Å": 2.71}}, "charge_e": 1.09, "volume_Å³": 12.6, "moment_μB": 0.0}, "host_atoms_displaced_over_1_Å_at_the_start": {"B": 1, "Ru": 1}, "rise_in_the_cell's_pressure_on_insertion_GPa": 4.02, "estimated_change_at_a_relaxed_volume_eV": {"solution_energy": -0.23, "barrier": 0.04}, "at_the_top": {"neighbours": {"B": {"count": 3, "shortest_Å": 2.23, "mean_Å": 2.25}, "Ru": {"count": 10, "shortest_Å": 2.44, "mean_Å": 2.76}}, "charge_e": 1.02, "volume_Å³": 12.2, "moment_μB": 0.0}, "moving_most_across_the_top": "Ru, 5.2 Å from the guest", "at_the_end": {"neighbours": {"B": {"count": 3, "shortest_Å": 2.49, "mean_Å": 2.55}, "Ru": {"count": 12, "shortest_Å": 2.44, "mean_Å": 2.84}}, "charge_e": 1.08, "volume_Å³": 12.8, "moment_μB": 0.0}, "jump_Å": 2.39, "neighbours_left_behind": 6, "other_atoms_that_moved_over_1_Å": ["B 1.8", "Ru 1.7"], "band": [[0.0, 0.0], [0.2, 0.22], [0.8, 0.52], [1.2, 0.33], [1.2, 0.71], [1.6, 0.99], [1.6, 0.93], [1.8, 0.61], [1.9, 0.77], [2.1, 0.4], [2.4, -0.39]], "other_bands'_tops_eV": ["1.02", "2.15 (unfinished)", "2.18 (unfinished)", "2.31 (unfinished)", "2.31 (unfinished)"], "moved_with_spin": false, "rise_in_the_cell's_pressure_from_start_to_top_GPa": -0.36}}, {"cell": 3, "solution_energy_eV": {"r²SCAN": 0.32, "PBEsol": 0.28, "RPBE": 0.32}, "barrier_eV": {"r²SCAN": 1.98, "PBEsol": 1.98, "RPBE": 1.83}, "top_over_the_element_eV": {"r²SCAN": 2.3, "PBEsol": 2.26, "RPBE": 2.15}, "end_over_start_eV": {"r²SCAN": 1.59, "PBEsol": 1.63, "RPBE": 1.45}, "log10_of_the_hop's_rate_per_s": {"100 °C": {"r²SCAN": -13.9, "PBEsol": -13.8, "RPBE": -11.8, "spread": 2.1}, "400 °C": {"r²SCAN": -1.7, "PBEsol": -1.7, "RPBE": -0.5, "spread": 1.2}}, "in_r²SCAN": {"start's_distance_from_the_void_Å": 0.6, "at_the_start": {"neighbours": {"B": {"count": 2, "shortest_Å": 2.38, "mean_Å": 2.53}, "Ru": {"count": 11, "shortest_Å": 2.42, "mean_Å": 2.7}}, "charge_e": 0.97, "volume_Å³": 12.3, "moment_μB": 0.0, "atoms_near": "B -1.78 -1.40 0.74; Ru -1.90 0.91 1.18; Ru -1.07 -1.38 -1.72; Ru 1.59 1.81 -0.43; Ru 1.64 -1.26 -1.66; Ru 2.19 -0.74 1.30; Ru 0.78 1.18 2.25; Ru 0.44 -2.62 0.33; B -0.11 2.50 0.96; Ru 0.24 0.84 -2.59; Ru -0.38 -1.22 2.46; Ru -1.11 2.44 -0.96; Ru -3.06 0.75 -1.36; B 2.53 0.81 -2.27"}, "host_atoms_displaced_over_1_Å_at_the_start": {}, "rise_in_the_cell's_pressure_on_insertion_GPa": 3.68, "estimated_change_at_a_relaxed_volume_eV": {"solution_energy": -0.19, "barrier": -0.04}, "at_the_top": {"neighbours": {"Ru": {"count": 11, "shortest_Å": 2.4, "mean_Å": 2.73}}, "charge_e": 0.93, "volume_Å³": 13.1, "moment_μB": 0.0}, "moving_most_across_the_top": "the guest", "at_the_end": {"neighbours": {"Ru": {"count": 12, "shortest_Å": 2.45, "mean_Å": 2.75}}, "charge_e": 0.9, "volume_Å³": 13.2, "moment_μB": 0.0}, "jump_Å": 2.3, "neighbours_left_behind": 6, "other_atoms_that_moved_over_1_Å": ["Ru 1.9", "Ru 1.3", "B 1.1"], "band": [[0.0, 0.0], [0.0, -0.03], [0.1, 0.39], [0.2, 0.51], [0.6, 0.58], [0.8, 0.43], [0.8, 0.86], [1.0, 1.44], [1.6, 1.84], [2.0, 1.67], [2.3, 1.47]], "band's_warnings": ["neb_end_point"], "other_bands'_tops_eV": ["1.91", "2.83 (unfinished)", "2.99 (unfinished)"], "proposed_paths_that_gave_no_band": 1, "moved_with_spin": false, "rise_in_the_cell's_pressure_from_start_to_top_GPa": 0.42}}], "run_times": ["a search for paths on the learned potential PET-MAD-S 1.6 (109 atoms): 4,600 s on 16 vCPUs (AMD EPYC).", "r²SCAN relaxations and elastic bands in our DFT code, for a guest in a void, 12 runs (109 atoms): 752 to 9,633 s each on 16 vCPUs (AMD EPYC, AMD EPYC 9755, AMD EPYC 9R45, Intel Xeon, Intel Xeon 6975P-C).", "searches for saddles and their ends with a learned potential, and not DFT, 7 runs (109 atoms): 48 to 245 s each on one shared H100.", "searches for lower electronic states, and single points in r²SCAN, PBEsol and RPBE, in our DFT code, 6 runs (108 to 109 atoms): 1,073 to 4,338 s each on 16 vCPUs (AMD EPYC 9755, Intel Xeon).", "r²SCAN relaxations and elastic bands in our DFT code, for a guest in a void, 2 runs (109 atoms): 51 to 107 s each on one H100.", "a search for paths on the learned potential PET-MAD-S 1.6 (109 atoms): 1,825 s on 4 vCPUs (Intel Xeon).", "searches for lower electronic states, and single points in r²SCAN, PBEsol and RPBE, in our DFT code, 2 runs (108 to 109 atoms): 31 to 83 s each on one H100.", "r²SCAN relaxation of an element's crystal in our DFT code (1 atoms): 9 s on 8 vCPUs (AMD EPYC).", "PBEsol relaxation of an element's crystal in our DFT code (1 atoms): 7 s on 8 vCPUs (AMD EPYC).", "RPBE relaxation of an element's crystal in our DFT code (1 atoms): 8 s on 8 vCPUs (AMD EPYC).", "searches for lower electronic states, and single points in r²SCAN, PBEsol and RPBE, in our DFT code, 2 runs (108 atoms): 33 to 41 s each on one H200."]}